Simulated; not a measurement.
{"formula": "Eu2BrClF2", "space_group": "P4mm", "property": "lattice thermal conductivity", "of": {"temperature_K": 600}, "method": {"name": "the phonons' Boltzmann equation with three-phonon, four-phonon and isotope scattering but none by spins, and wave-like tunnelling between branches, on forces from r²SCAN", "program": "The DFT code, phono3py 4.13 and FourPhonon 1.3, with our own scripts for the force constants", "known_error": "In our test of r²SCAN near 300 K on 7 crystals with such strongly damped phonons, it was typically a factor of 1.4 from the measured value, and mostly too low. None of those was a metal or a magnet, or held hydrogen."}, "notes": ["Br and Cl are ordered here on sites with like surroundings, over which a real sample may mix them at random. The conductivity is the ordered model's. Scattering by disorder is left out, so the disordered alloy's may be several times lower, above all where it mixes unlike masses.", "The conductivity is a mean over directions, for the perfect lattice as it is at 0 K, whether or not that survives to this temperature.", "The force constants were fitted to the forces in 156 randomly displaced supercells, with Born charges found by perturbation theory with PBEsol+U, on the crystal as relaxed in that, with a U of 8.8 eV on Eu.", "The forces are those of the ferromagnetic state that was calculated, at 0 K. Heat that the spins carry is left out, and so is their scattering of phonons. That scattering would lower the lattice's part, above all where the spins are disordered. In our test at 300 K, MnF₂, MnO and MnTe, and NiO and Fe₂O₃ with a U, came out at 0.7 to 1.4 times their measured conductivities, but Cr₂O₃ at 3.4 times.", "The strongest bonds set the cubic forces' share, which says little of a loosely held atom.", "The carriers' medians are weighted by the heat that each mode carries, and that of the free path needn't be the product of the other two. These medians follow whichever modes still carry the heat, so more scattering can raise them.", "Branches are counted from the lowest at each wavevector.", "The phonons' mesh has 2,025 wavevectors, and a listed mode's share of the heat is that of all its equivalent wavevectors together. The modes nearest Γ also stand for the longer waves that the mesh misses, so their shares, and those of the lowest frequencies, depend on the mesh. The four-phonon rates are sampled at random, so the lifetime and share of a mode that is scattered mostly that way can be far off.", "Tunnelling between branches is in the conductivity, and is left out of the shares of the heat and of the medians.", "An element's sites are numbered in the order in which the structure lists them.", "The heat capacity and the diffusivity too are the vibrations' alone.", "Wavevectors q are in the reciprocal axes of the conventional cell.", "The remaining notes are on the crystal's structure and ground state.", "r²SCAN can make the volume of a compound of divalent Eu 5% too small.", "r²SCAN puts europium's filled 4f states too high, so the real gap may be much wider than r²SCAN's.", "r²SCAN can choose the wrong magnetic order, or give one to a crystal that really has none."], "caution": "Some of these results are doubtful; see the notes after them.", "structure": {"cell": {"a": 4.127, "c": 7.238}, "sites": [["Eu", "1a", 0, 0, 0], ["Eu", "1b", 0.5, 0.5, 0.3911], ["Br", "1a", 0, 0, 0.5595], ["Cl", "1b", 0.5, 0.5, 0.857], ["F", "2c", 0.5, 0, 0.1982]], "relaxed_in": "r²SCAN", "starting_structure": "a calculated one, made by putting other elements into a structure from the Materials Project or the Crystallography Open Database and relaxing it with the learned potential PET-OMat"}, "values": {"conductivity_W_per_m_K": 1.1, "conductivity_by_axis_W_per_m_K": {"a": 1.3, "b": 1.3, "c": 0.64}, "isotopically_pure_conductivity_W_per_m_K": 1.1, "conductivity_in_100_nm_grains_W_per_m_K": 0.93, "conductivity_by_axis_within_one_100_nm_grain_W_per_m_K": {"a": 1.1, "b": 1.1, "c": 0.56}, "frequency_below_which_heat_is_carried_in_100_nm_grains_cm-1": {"50%": 52, "90%": 229}, "percent_of_heat_by_the_lowest_three_branches_in_100_nm_grains": 72, "lattice_thermal_diffusivity_mm2_per_s": 0.53, "isochoric_heat_capacity_MJ_per_m3_K": 1.99, "heat_carriers": {"median_free_path_nm": 6.2, "median_speed_km_per_s": 1.9, "median_lifetime_ps": 3.1, "percent_of_heat_capacity_that_carries_half_the_heat": 1.7}, "frequency_below_which_heat_is_carried_cm-1": {"50%": 45, "90%": 215}, "percent_of_heat_by_frequency_cm-1": {"0 to 50": 55, "50 to 100": 29, "100 to 150": 6, "150 to 200": 0, "200 to 250": 4, "250 to 300": 4, "over 300": 2}, "percent_of_heat_by_branch": {"1": 20, "2": 27, "3": 29, "4": 4, "5": 3, "6": 2, "7 to 18": 15}, "modes_that_carry_the_most_heat": [{"branch": 3, "at": "q = (1/15, 0, 0)", "equivalent_wavevectors": 4, "frequency_cm-1": 20, "speed_km_per_s": 3.7, "lifetime_ps": 30, "percent_of_heat": 5.7}, {"branch": 3, "at": "q = (1/15, 0, 1/9)", "equivalent_wavevectors": 8, "frequency_cm-1": 27, "speed_km_per_s": 3.5, "lifetime_ps": 10, "percent_of_heat": 3.0}, {"branch": 1, "at": "q = (1/15, 1/15, 0)", "equivalent_wavevectors": 4, "frequency_cm-1": 16, "speed_km_per_s": 2.1, "lifetime_ps": 45, "percent_of_heat": 2.4}, {"branch": 1, "at": "q = (1/15, 0, 1/9)", "equivalent_wavevectors": 8, "frequency_cm-1": 12, "speed_km_per_s": 1.6, "lifetime_ps": 33, "percent_of_heat": 2.0}, {"branch": 3, "at": "q = (0, 0, 1/9)", "equivalent_wavevectors": 2, "frequency_cm-1": 16, "speed_km_per_s": 3.0, "lifetime_ps": 26, "percent_of_heat": 1.5}, {"branch": 2, "at": "q = (1/15, 1/15, 1/9)", "equivalent_wavevectors": 8, "frequency_cm-1": 20, "speed_km_per_s": 2.1, "lifetime_ps": 16, "percent_of_heat": 1.5}, {"branch": 3, "at": "q = (1/15, 1/15, 1/9)", "equivalent_wavevectors": 8, "frequency_cm-1": 34, "speed_km_per_s": 3.5, "lifetime_ps": 5.8, "percent_of_heat": 1.5}, {"branch": 3, "at": "q = (1/15, 1/15, 0)", "equivalent_wavevectors": 4, "frequency_cm-1": 29, "speed_km_per_s": 3.7, "lifetime_ps": 9.1, "percent_of_heat": 1.4}], "heat_capacity_weighted_anharmonic_linewidth_percent_of_frequency": 6.4, "cubic_forces_at_classical_thermal_displacements_percent_of_harmonic": 28, "four_phonon_percent_of_heat_carrying_phonons_scattering": 17, "tunnelling_percent_of_conductivity": 15}, "ground_state": {"method": "r²SCAN", "program": "dft", "energy_above_hull_meV_per_atom": 6, "magnetic_order": "ferromagnetic", "kind_of_order_is_decided_in_this_method": false}, "notes_on_the_results": {"notes": ["The conductivity would be 20% higher without four-phonon scattering, and 1% lower in the relaxation-time approximation.", "Our own correction for the longest sound waves, which phono3py's mesh samples poorly, gives 8% of the conductivity.", "The grains' walls are taken to scatter every phonon. The conductivity in grains includes 0.16 W/(m K) of tunnelling, which was calculated again with the walls' scattering added to the modes' widths. The values by axis within one grain include tunnelling.", "Tunnelling isn't calculated again for the mean values without four-phonon scattering and with one isotope of each element, but is held at 0.16 W/(m K).", "By the fitted force constants, the lowest optical mode at Γ is 77 cm⁻¹, moving the atoms mostly perpendicular to c, with 83% of its kinetic energy on Eu (56% on Eu1 and 27% on Eu2) and 16% on Br; and the lowest mode of the waves that double the cell, at Z, is 37 cm⁻¹, moving the atoms mostly perpendicular to c, with 79% of its kinetic energy on Eu (40% on Eu2 and 39% on Eu1) and 11% on Br. Under 40 cm⁻¹ the fit can be off by tens of cm⁻¹, and can hide a weak instability. A mode can be low because its atoms are heavy, so these shares needn't show which atom is held most loosely.", "At 600 K its phonons are strongly damped. Heat then also shifts their frequencies, which is left out, and can change the value by a third or more.", "A separate calculation of its harmonic spectrum, by frozen waves, found no imaginary mode at its own wavevectors.", "The remaining notes are on the crystal's structure and ground state.", "The magnetic order is undecided, since the lowest states are too close to rank with confidence.", "The gap depends on the order: in r²SCAN and on the same k-points, another state, with opposed spins and no net moment, has a gap that is 0.15 eV wider."]}, "run_times": {"this_property": ["Drawing of randomly displaced supercells: 1 s on 4 vCPUs (AMD EPYC).", "r²SCAN single point, 110 runs (spin-polarised): from 11 s (24 atoms, 12 k-points) to 61 s (30 atoms, 3×3×3 k-mesh) on 16 vCPUs (Intel Xeon), summing to 46 min.", "r²SCAN single point, 50 runs (spin-polarised): from 39 s (18 atoms, 12 k-points) to 90 s (18 atoms, 18 k-points) on 4 vCPUs (Intel Xeon), summing to 49 min.", "PBEsol+U single point, 2 runs (6 atoms, spin-polarised): 12 s (72 k-points) and 24 s (300 k-points) on 4 vCPUs (Intel Xeon).", "PBEsol+U relaxation (6 atoms, 72 k-points, spin-polarised, 6 steps): 23 s on 4 vCPUs (Intel Xeon).", "PBEsol+U single point with band energies, 2 runs (6 atoms, 300 k-points, spin-polarised): 22 s (bands at 3 k-points) and 26 s (bands at 66 k-points) on 4 vCPUs (Intel Xeon).", "PBEsol+U DFPT permittivity and Born charges with their ground state (6 atoms, 72 k-points, further k-points of its own for the field's response, spin-polarised): 55 s on 4 vCPUs (Intel Xeon).", "phono3py and FourPhonon, phonon Boltzmann transport with three-phonon scattering and randomly sampled four-phonon processes, after a fit of force constants to given forces (6 atoms, 2,025 three-phonon q-points): 3.0 min on 16 vCPUs (Intel Xeon).", "Together these used 17 vCPU-hours."]}}